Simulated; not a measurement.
{"formula": "Sc3PtAu2", "space_group": "P4/mmm", "property": "orbital make-up of the electronic states", "method": {"name": "r²SCAN, with Löwdin's projections of the states", "program": "our DFT code", "known_error": "In our tests on 61 crystals, our DFT code and VASP agreed within 0.05 eV on a centre and 1 point on a share nine times in ten, but another choice of orbitals often changes a share by 10 to 60% of itself, and typically moves a centre by 0.1 eV, or by 0.3 for an early metal's d and 0.7 for a metal's p."}, "notes": ["Our DFT code projects the states on free atoms' orbitals, made orthogonal by Löwdin's method, and our own script averages over energy, so counts and shares are approximate.", "A shell's centre is the mean energy of the middle 80% of its filled states, over all its element's atoms, and its marks are the means around their 10% and 90% points. Its count includes its share of the bonds, so a formally empty shell has one too.", "Energies are from the Fermi level, and states are counted down to −12 eV, or −17 for Sc 3d. A shell may have gaps between its marks, so its centre is a mean and needn't be a level. Weight in a distant band can pull a mark far out, and the centre too.", "Densities of states are of both spins, and are converged to about 5%, except beside narrow peaks and in dips. Those at the Fermi level are averaged over about 0.1 eV, so beside a steep edge they take in its tail.", "The rest of the states lies in shells that aren't named, such as most elements' outer s, or in no orbital, as between the atoms. Most metals' empty p shells aren't projected on, so their neighbours' counts and shares take in part of that weight.", "The d shell of Sc is wide enough to take in part of the neighbours' states, so its weight in the filled states and at the Fermi level can be too high.", "These states are calculated without spin–orbit coupling, which would split Au 5d and Pt 5d."], "structure": {"cell": {"a": 3.341, "c": 10.112}, "sites": [["Sc", "1a", 0, 0, 0], ["Sc", "2g", 0, 0, 0.3417], ["Pt", "1d", 0.5, 0.5, 0.5], ["Au", "2h", 0.5, 0.5, 0.1713]], "relaxed_in": "r²SCAN", "starting_structure": "a calculated one from the Alexandria database"}, "values": {"filled_shells": {"Sc 3d": {"electrons_per_atom": 1.8, "centre_eV": -2.67, "lower_mark_eV": -5.7, "upper_mark_eV": -0.3}, "Pt 5d": {"electrons_per_atom": 9.0, "centre_eV": -3.81, "lower_mark_eV": -5.0, "upper_mark_eV": -2.4}, "Au 5d": {"electrons_per_atom": 9.6, "centre_eV": -5.22, "lower_mark_eV": -6.0, "upper_mark_eV": -4.0}}, "states_at_the_fermi_level_per_eV_per_atom": 0.57, "mean_states_per_eV_per_atom_in_ranges_from_the_fermi_level": {"−1.5 to 0 eV": 0.51, "−0.3 to 0 eV": 0.56, "0 to 0.3 eV": 0.66, "0 to 1.5 eV": 1.12}, "shares_at_the_fermi_level_percent": {"Sc 3d": 58, "Pt 5d": 7, "Au 5d": 5, "the rest": 30}, "states_at_the_fermi_level_per_eV_per_atom_of_its_element": {"Sc 3d": 0.67, "Pt 5d": 0.23, "Au 5d": 0.093}}, "ground_state": {"method": "r²SCAN", "program": "our DFT code", "energy_above_hull_meV_per_atom": 7, "magnetic_order": "none"}, "notes_on_the_results": {"notes": ["Within 1.5 eV of the Fermi level the density of states, per eV and atom and averaged over about 0.1 eV, is highest (1.56) at +1.30 eV. Within 1.5 eV of the Fermi level it is lowest (0.26) at the lower end of that range."]}, "run_times": {"this_property": ["Our DFT code, r²SCAN single point with density of states (6 atoms, 484 k-points, 2,800-point k-mesh for the density of states): 35 s on 4 vCPUs (AMD EPYC)."]}}